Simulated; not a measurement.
{"formula": "YWMnSi2", "space_group": "I-4m2", "property": "orbital make-up of the electronic states", "method": {"name": "r²SCAN, with Löwdin's projections of the states", "program": "our DFT code", "known_error": "In our tests on 61 crystals, our DFT code and VASP agreed within 0.05 eV on a centre and 1 point on a share nine times in ten, but another choice of orbitals often changes a share by 10 to 60% of itself, and typically moves a centre by 0.1 eV, or by 0.3 for an early metal's d and 0.7 for a metal's p."}, "notes": ["Our DFT code projects the states on free atoms' orbitals, made orthogonal by Löwdin's method, and our own script averages over energy, so counts and shares are approximate.", "A shell's centre is the mean energy of the middle 80% of its filled states, over all its element's atoms, and its marks are the means around their 10% and 90% points. Its count includes its share of the bonds, so a formally empty shell has one too.", "Energies are from the Fermi level, and states are counted down to −12 eV, or −17 for Y 4d, W 5d and Si 3p. A shell may have gaps between its marks, so its centre is a mean and needn't be a level. Weight in a distant band can pull a mark far out, and the centre too.", "Densities of states are of both spins, and are converged to about 5%, except beside narrow peaks and in dips. Those at the Fermi level are averaged over about 0.1 eV, so beside a steep edge they take in its tail.", "The rest of the states lies in shells that aren't named, such as most elements' outer s, or in no orbital, as between the atoms. Most metals' empty p shells aren't projected on, so their neighbours' counts and shares take in part of that weight.", "The d shell of Y is wide enough to take in part of the neighbours' states, so its weight in the filled states and at the Fermi level can be too high.", "These states are calculated without spin–orbit coupling, which would split W 5d.", "The remaining notes are on the crystal's structure and ground state.", "r²SCAN can give a metal moments that are too large, or that the real one lacks, and can choose the wrong order."], "structure": {"cell": {"a": 3.942, "c": 10.968}, "sites": [["Y", "2a", 0, 0, 0], ["W", "2c", 0, 0.5, 0.25], ["Mn", "2d", 0, 0.5, 0.75], ["Si", "4e", 0, 0, 0.3893]], "relaxed_in": "r²SCAN", "starting_structure": "a calculated one from the Alexandria database"}, "values": {"filled_shells": {"Y 4d": {"electrons_per_atom": 2.2, "centre_eV": -2.88, "lower_mark_eV": -7.9, "upper_mark_eV": -0.5}, "W 5d": {"electrons_per_atom": 5.3, "centre_eV": -2.45, "lower_mark_eV": -5.4, "upper_mark_eV": -0.5}, "Mn 3d": {"electrons_per_atom": 5.7, "centre_eV": -2.53, "lower_mark_eV": -4.3, "upper_mark_eV": -0.7}, "Si 3p": {"electrons_per_atom": 3.1, "centre_eV": -3.56, "lower_mark_eV": -6.3, "upper_mark_eV": -1.3}}, "states_at_the_fermi_level_per_eV_per_atom": 0.55, "mean_states_per_eV_per_atom_in_ranges_from_the_fermi_level": {"−1.5 to 0 eV": 0.61, "−0.3 to 0 eV": 0.44, "0 to 0.3 eV": 0.47, "0 to 1.5 eV": 0.56}, "shares_at_the_fermi_level_percent": {"W 5d": 34, "Y 4d": 27, "Mn 3d": 21, "Si 3p": 10, "the rest": 9}, "states_at_the_fermi_level_per_eV_per_atom_of_its_element": {"Y 4d": 0.73, "W 5d": 0.93, "Mn 3d": 0.59, "Si 3p": 0.13}}, "ground_state": {"method": "r²SCAN", "program": "our DFT code", "energy_above_hull_meV_per_atom": 56, "magnetic_order": "ferromagnetic"}, "notes_on_the_results": {"notes": ["Within 1.5 eV of the Fermi level the density of states, per eV and atom and averaged over about 0.1 eV, is highest (1.05) at −0.55 eV. Within 1.5 eV of the Fermi level it is lowest (0.35) at −0.30 eV."]}, "run_times": {"this_property": ["Our DFT code, r²SCAN single point with density of states (5 atoms, 10×10×10 k-mesh, 18×18×18 k-mesh for the density of states, spin-polarised): 70 s on 16 vCPUs (Intel Xeon)."]}}